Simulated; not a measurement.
{"material": "amorphous Ge₁₅As₁₀Te₄₆Se₂₉", "nominal_atomic_percent": {"As": 10.0, "Ge": 15.0, "Se": 29.0, "Te": 46.0}, "how_its_cells_were_made": "A learned potential (a NEP) cooled 6 melts of about 100 atoms (starting temperature 1200 K) at 0.7 K/ps, under 0.3 GPa, and another, PET-MAD, annealed them. VASP, in r²SCAN+rVV10 without spin, then relaxed each glass's atoms and volume at 0 K. The melts were cooled under a load, which was chosen to bring six trial glasses near their measured densities. So fast a quench leaves more disorder than a real glass has, and the composition may really crystallise or unmix.", "cell": "Number 2 of 6. One cell's values scatter about the glass's.", "atoms_in_the_cell": {"As": 10, "Ge": 15, "Se": 29, "Te": 46}, "structure": {"method": "A learned potential's quench, last relaxed in r²SCAN+rVV10 by our DFT code.", "cubic_cell_side_angstrom": 14.866, "positions_angstrom": {"As": [[11.66, 12.14, 12.65], [2.39, 2.1, 0.23], [11.01, 11.32, 0.61], [8.98, 4.04, 3.53], [2.66, 7.52, 7.91], [4.42, 12.52, 5.71], [5.6, 2.23, 13.38], [13.35, 14.02, 12.65], [10.97, 6.73, 6.51], [6.28, 9.24, 6.05]], "Ge": [[1.23, 1.32, 10.7], [2.2, 9.06, 0.65], [6.15, 14.09, 0.58], [3.07, 1.66, 9.15], [14.36, 6.4, 7.88], [13.73, 6.29, 4.26], [8.2, 11.74, 13.85], [0.74, 3.23, 12.14], [10.79, 1.47, 7.68], [13.08, 12.6, 4.31], [2.59, 5.03, 7.47], [12.58, 2.36, 10.69], [14.16, 6.48, 1.19], [14.49, 11.82, 0.77], [7.53, 6.11, 5.78]], "Se": [[9.2, 5.31, 7.31], [6.69, 4.47, 4.23], [0.67, 7.53, 14.44], [5.77, 6.97, 7.1], [14.81, 7.63, 5.87], [12.95, 5.27, 14.34], [3.93, 3.9, 9.12], [5.93, 14.21, 6.6], [10.44, 14.25, 8.76], [9.53, 9.8, 14.29], [1.65, 11.21, 14.57], [0.15, 2.42, 14.3], [13.7, 13.96, 0.2], [7.31, 0.59, 13.83], [13.03, 7.92, 2.67], [2.33, 14.44, 11.92], [8.01, 12.7, 1.17], [0.33, 4.2, 7.53], [10.85, 3.23, 9.31], [9.57, 13.28, 12.58], [0.28, 5.02, 2.8], [12.16, 6.69, 8.67], [3.26, 4.34, 5.26], [13.01, 10.03, 0.3], [0.22, 12.17, 3.04], [13.81, 4.36, 11.09], [0.84, 7.49, 9.47], [4.48, 12.75, 14.6], [12.08, 4.95, 5.27]], "Te": [[8.65, 1.62, 6.16], [7.71, 6.73, 13.36], [2.55, 0.74, 6.78], [7.26, 2.24, 8.62], [7.85, 11.51, 9.05], [8.46, 0.22, 10.2], [5.94, 11.41, 12.61], [8.41, 2.33, 1.58], [10.69, 3.74, 0.39], [4.54, 10.56, 7.57], [5.45, 0.54, 2.7], [4.45, 8.3, 14.4], [6.15, 8.32, 1.77], [9.61, 5.97, 1.82], [9.99, 6.46, 11.7], [1.53, 1.67, 2.66], [1.33, 12.19, 9.32], [8.61, 7.88, 4.27], [6.18, 11.58, 4.03], [13.95, 0.45, 9.54], [2.99, 9.51, 11.69], [13.01, 1.5, 6.28], [4.52, 8.25, 9.87], [12.12, 1.68, 3.67], [4.26, 7.12, 3.35], [4.64, 2.22, 5.75], [4.58, 0.16, 10.7], [12.02, 10.31, 4.93], [7.45, 3.1, 11.64], [11.08, 13.97, 3.31], [14.14, 13.44, 6.51], [12.02, 11.1, 10.28], [3.11, 4.72, 0.2], [2.99, 4.58, 12.28], [8.67, 9.83, 7.04], [0.71, 10.99, 6.92], [8.0, 13.56, 5.2], [2.98, 14.22, 2.85], [14.63, 10.7, 11.08], [10.03, 10.79, 3.11], [12.07, 7.42, 13.06], [6.38, 5.67, 11.22], [7.64, 9.6, 10.98], [2.42, 9.17, 3.24], [11.72, 1.22, 12.88], [5.99, 3.85, 0.62]]}}, "density": {"method": "The volume that VASP's r²SCAN+rVV10 gave after the learned potential's quench.", "known_error": "It was about 4% under the measured density in 32 chalcogenide glasses and films.", "g_per_cm3": 5.05}, "thermal_conductivity": {"method": "Calculated by the harmonic theory of Allen and Feldman, in r²SCAN+rVV10 without spin, by our plane-wave PAW DFT code. That relaxed the cell's atoms again at its volume, to 0.003 eV/Å, and found its force constants by perturbation theory, at 300 eV and Γ. They were interpolated to 4×4×4 wavevectors. The long-ranged forces of the Born charges are left out in this cell, where the filled and empty levels at that k-point, which may be a defect's, lie within 0.5 eV, and the levels there are smeared by 0.05 eV. A mode's diffusivity sums its couplings to the others by the heat flux, and we gave that sum's delta function a Gaussian's standard deviation of 0.31 meV, which is four spacings of the lower half of the modes. The modes have Bose–Einstein statistics, and the structure is frozen at every temperature. Anharmonicity, the long free paths of sound waves, any electrons' heat and a film's interfaces are left out.", "known_error": "It usually reads low, and it failed its check on changes. For about 35 chalcogenide glasses and films at room temperature, it gave a median of about 0.75 of the measured value, and 0.6 to 1.15 for eight in ten. Most bulk selenides read about 0.7, as did Ge₂Sb₂Te₅, the best-measured film, while one laboratory's films and two Te-rich glasses mostly read high. It followed the changes among bulk Ge–Ga–Se glasses, but among like tellurides it did worse than assuming none. Other temperatures are unchecked, and many such glasses soften or crystallise below 600 K.", "at_300_k_w_per_m_k": 0.122, "along_x_y_and_z_at_300_k_w_per_m_k": [0.13, 0.112, 0.124], "by_temperature_w_per_m_k": {"100 K": 0.115, "150 K": 0.119, "200 K": 0.121, "250 K": 0.122, "300 K": 0.122, "400 K": 0.122, "500 K": 0.123, "600 K": 0.123}}, "run_times": ["r²SCAN+rVV10 relaxation, perturbation theory and Allen–Feldman sums in our DFT code (100 atoms): 2,895 s on 16 vCPUs (AMD EPYC)."]}